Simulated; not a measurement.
{"material": "amorphous Si₉₅H₅ at 2.196 g/cm³", "family": "covalent amorphous films", "design": {"base": "Si", "second": "H", "second_percent": 5, "third": null, "third_percent": 0, "fourth": null, "fourth_percent": 0, "packing": 95}, "nominal_atomic_percent": {"H": 5.0, "Si": 95.0}, "method": "One cell of this glass, which learned potentials quenched from the melt and DFT then relaxed. One cell's values scatter about the glass's. Springs hindered gas molecules from forming while it was hot, and where there is Si they also hinder any O from bonding to C or H. The density is an input. So fast a quench leaves far more dangling bonds than a real film has, and the composition may really crystallise or unmix. VASP then calculated the cells in r²SCAN+rVV10 at one k-point, without spin. A cell counts as relaxed if no force is over 0.15 eV/Å. A learned potential proposes how the ions follow a strain or a field, and directions in which it slides are pinned. That can leave one cell's modulus a fifth too high. The moduli are Voigt's averages, an upper bound. Neighbours are counted within 0.4 Å of the sum of their covalent radii but not across four-membered rings, and their means are over the atoms other than hydrogen. The mean bond length averages each kind of bond's median, and leaves out bonds to hydrogen. The formation energy is from the elements' crystals and molecules, whose runs had their own cutoff and k-meshes, with no correction. The electrons' responses are plain r²SCAN's. The spectrum is of independent electrons on a finer mesh, with the empty bands raised by HSE06's shift. The index is at 633 nm, from ε∞ in a finite field, with that spectrum's dispersion. A defect's absorption can pull a cell's index below √ε∞.", "check_against_measurements": {"summary": "Against measurements on deposited films, at their measured densities, this method's mean error, and its root-mean-square error in a change, were: Young's modulus 15% high and 31% (9 cases, and 4 with no value); index 31% high and 76% (10 cases, and 7 with no value); dielectric constant κ 4% low and 23% (13 cases, and 1 with no value). Over amorphous materials of all sorts, they were 1% high and 2% for 50 bond lengths, and 1% high and 13% for 53 coordination numbers. The index did no better than predicting no change. No formation energy or thermal conductivity was compared.", "properties": {"Young's modulus": {"bar": "missed, with an error in a change of 31%, against a bar of 22% and 143% for predicting no change", "least_change_taken_as_resolved": "37%"}, "dielectric constant κ": {"bar": "missed, with an error in a change of 23%, against a bar of 15% and 40% for predicting no change", "least_change_taken_as_resolved": "27%"}, "mean bond length": {"bar": "missed, with an error in a change of 2.7% among films, against a bar of 2% and 22% for predicting no change", "least_change_taken_as_resolved": "4%"}, "mean coordination number": {"bar": "missed, with an error in a change of 13% (15% among films), against a bar of 10% and 69% for predicting no change", "least_change_taken_as_resolved": "17%"}}, "failed": {"refractive index": "an error in a change of 76%, against a bar of 3.5% and 18% for predicting no change"}}, "atoms_in_the_cell": {"H": 4, "Si": 97}, "density_g_per_cm3": 2.196, "youngs_modulus_gpa": 105.896, "mean_coordination": 3.938, "mean_bond_length_angstrom": 2.374, "formation_energy_ev_per_atom": 0.264, "pressure_gpa": -1.928, "bulk_modulus_gpa": 63.803, "shear_modulus_gpa": 43.28, "hse06_gap_between_levels_at_gamma_ev": 0.329, "failures": ["It gave no response to a field. Its gap in r²SCAN is under 0.25 eV, which is too narrow for a finite field."], "structure_from_the_learned_potential": {"cubic_cell_side_angstrom": 12.73, "positions_angstrom": {"H": [[6.543, 6.43, 4.591], [7.362, 9.209, 7.213], [11.229, 2.374, 3.862], [6.091, 5.815, 10.452]], "Si": [[7.962, 10.575, 7.343], [3.433, 9.69, 5.675], [8.345, 8.771, 1.488], [10.671, 10.388, 10.143], [10.149, 11.132, 4.209], [6.727, 12.669, 4.271], [9.745, 1.6, 10.361], [1.97, 8.145, 2.671], [1.848, 1.158, 2.294], [8.664, 1.77, 6.686], [8.963, 7.091, 10.117], [5.219, 8.894, 4.406], [1.929, 10.111, 3.947], [5.358, 1.826, 3.774], [8.035, 12.626, 10.815], [3.903, 11.88, 6.272], [1.135, 8.692, 0.518], [12.42, 10.757, 3.493], [5.123, 8.296, 9.083], [11.233, 11.797, 8.041], [0.005, 7.065, 6.295], [7.201, 2.04, 0.643], [6.227, 4.471, 6.486], [2.918, 11.563, 8.379], [3.764, 0.257, 10.13], [4.181, 7.336, 2.933], [10.751, 8.187, 7.034], [5.372, 6.982, 0.884], [3.269, 0.894, 4.416], [12.486, 5.004, 10.98], [7.645, 6.45, 1.193], [0.182, 7.14, 3.93], [3.663, 0.186, 1.092], [0.01, 4.657, 5.85], [0.552, 7.028, 10.0], [2.303, 7.528, 11.627], [3.555, 11.635, 3.068], [6.582, 1.208, 7.727], [11.623, 5.128, 3.843], [10.453, 1.323, 8.093], [9.019, 5.122, 8.718], [1.267, 1.79, 8.073], [8.679, 3.721, 10.608], [3.766, 5.702, 12.5], [5.804, 8.864, 12.284], [10.185, 1.698, 3.031], [8.98, 0.456, 4.59], [11.054, 8.134, 9.467], [6.574, 2.899, 11.242], [0.726, 2.863, 11.605], [11.2, 0.583, 1.195], [4.898, 2.762, 7.359], [1.104, 10.993, 12.61], [10.207, 10.435, 6.49], [1.062, 3.141, 1.217], [6.111, 0.939, 10.013], [3.195, 5.647, 7.447], [0.698, 12.276, 8.643], [7.167, 8.708, 10.304], [6.608, 7.509, 5.641], [2.824, 2.276, 6.28], [10.016, 9.647, 12.688], [9.048, 3.242, 1.781], [9.776, 11.526, 1.362], [0.363, 12.175, 1.801], [9.399, 5.39, 4.691], [11.171, 4.483, 9.178], [11.476, 8.655, 2.962], [11.664, 1.212, 11.67], [11.512, 4.171, 1.685], [6.234, 12.04, 6.486], [2.382, 4.482, 5.528], [11.631, 8.124, 0.688], [2.453, 2.314, 10.01], [5.136, 4.739, 10.859], [8.555, 4.158, 6.573], [12.092, 3.046, 7.599], [7.872, 4.872, 2.981], [7.788, 12.39, 0.402], [5.734, 10.81, 3.173], [3.843, 3.985, 9.081], [3.282, 11.528, 11.907], [12.48, 11.838, 10.851], [6.643, 10.405, 1.07], [3.278, 4.07, 1.459], [1.674, 7.367, 7.962], [3.876, 9.198, 11.065], [9.004, 5.67, 12.052], [5.392, 6.509, 7.397], [5.876, 4.118, 4.177], [3.241, 9.229, 7.976], [9.284, 8.969, 3.671], [3.783, 5.067, 3.591], [8.362, 10.647, 9.672], [11.224, 5.86, 0.077], [4.953, 2.144, 1.496], [8.979, 7.52, 5.536]]}}, "structure_relaxed_by_dft": {"cubic_cell_side_angstrom": 12.73, "positions_angstrom": {"H": [[6.56, 6.425, 4.533], [7.463, 9.154, 7.306], [11.277, 2.31, 3.833], [6.108, 5.884, 10.492]], "Si": [[7.988, 10.557, 7.41], [3.414, 9.715, 5.642], [8.254, 8.763, 1.559], [10.783, 10.504, 9.926], [10.184, 11.113, 4.321], [6.742, 12.644, 4.281], [9.771, 1.618, 10.392], [1.961, 8.141, 2.662], [1.829, 1.168, 2.319], [8.681, 1.768, 6.685], [8.964, 7.133, 10.145], [5.206, 8.899, 4.401], [1.917, 10.122, 3.914], [5.348, 1.792, 3.811], [8.033, 12.666, 10.807], [3.939, 11.889, 6.266], [1.128, 8.67, 0.507], [12.388, 10.723, 3.464], [5.13, 8.301, 9.061], [11.317, 11.834, 7.977], [0.012, 7.067, 6.278], [7.182, 2.063, 0.642], [6.23, 4.469, 6.524], [2.97, 11.559, 8.384], [3.799, 0.257, 10.129], [4.167, 7.338, 2.941], [10.756, 8.16, 7.048], [5.313, 6.978, 0.884], [3.278, 0.835, 4.457], [12.493, 4.974, 10.99], [7.582, 6.437, 1.225], [0.169, 7.127, 3.911], [3.611, 0.259, 1.066], [12.73, 4.646, 5.836], [0.516, 7.031, 9.973], [2.274, 7.485, 11.618], [3.537, 11.638, 3.011], [6.599, 1.198, 7.696], [11.596, 5.133, 3.847], [10.462, 1.335, 8.111], [9.046, 5.144, 8.72], [1.314, 1.81, 8.093], [8.696, 3.761, 10.634], [3.721, 5.666, 12.496], [5.713, 8.865, 12.282], [10.185, 1.649, 3.034], [8.994, 0.428, 4.61], [11.059, 8.177, 9.479], [6.574, 2.931, 11.222], [0.762, 2.866, 11.629], [11.217, 0.572, 1.181], [4.904, 2.738, 7.361], [1.127, 10.976, 12.63], [10.224, 10.416, 6.532], [1.023, 3.132, 1.247], [6.125, 0.975, 9.976], [3.187, 5.645, 7.453], [0.767, 12.301, 8.658], [7.155, 8.744, 10.339], [6.589, 7.494, 5.604], [2.837, 2.279, 6.267], [9.893, 9.508, 0.02], [9.048, 3.221, 1.811], [9.739, 11.555, 1.037], [0.371, 12.155, 1.796], [9.38, 5.411, 4.705], [11.208, 4.476, 9.166], [11.454, 8.628, 2.934], [11.7, 1.231, 11.69], [11.499, 4.184, 1.685], [6.263, 11.988, 6.508], [2.381, 4.484, 5.546], [11.631, 8.091, 0.673], [2.49, 2.326, 10.046], [5.152, 4.784, 10.851], [8.559, 4.161, 6.58], [12.121, 3.04, 7.586], [7.842, 4.855, 3.007], [7.681, 12.415, 0.374], [5.724, 10.81, 3.173], [3.869, 3.989, 9.083], [3.29, 11.563, 11.931], [12.528, 11.858, 10.864], [6.579, 10.409, 1.055], [3.262, 4.06, 1.494], [1.682, 7.368, 7.959], [3.824, 9.158, 10.977], [8.968, 5.707, 12.073], [5.382, 6.51, 7.378], [5.862, 4.087, 4.223], [3.263, 9.219, 7.918], [9.276, 8.999, 3.692], [3.782, 5.065, 3.619], [8.436, 10.662, 9.743], [11.197, 5.852, 0.059], [4.94, 2.16, 1.529], [8.959, 7.541, 5.554]]}}, "run_times": ["melt and quenches on learned NEPs in LAMMPS, and an anneal on PET-MAD-S 1.6, 6 runs (101 to 106 atoms): 4,521 to 5,308 s each on 4 vCPUs (AMD EPYC).", "r²SCAN+rVV10 relaxation in VASP, 6 runs (101 to 106 atoms): 311 to 641 s each on 16 vCPUs (AMD EPYC, Intel Xeon).", "r²SCAN response to a field in VASP, with no result, 3 runs: 37 to 63 s each on 16 vCPUs (AMD EPYC, Intel Xeon).", "r²SCAN+rVV10 elastic constants in VASP, 6 runs (101 to 106 atoms): 507 to 1,060 s each on 16 vCPUs (AMD EPYC, Intel Xeon).", "HSE06 levels in VASP, 4 runs (101 to 106 atoms): 92 to 145 s each on 16 vCPUs (AMD EPYC).", "r²SCAN optical spectrum in VASP, 4 runs (101 to 106 atoms): 282 to 876 s each on 16 vCPUs (AMD EPYC, Intel Xeon).", "r²SCAN response to a field in VASP (105 atoms): 1,238 s on 16 vCPUs (AMD EPYC).", "r²SCAN+rVV10 force constants in VASP (105 atoms): 332 s on 16 vCPUs (AMD EPYC)."]}